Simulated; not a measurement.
{"series": "Responses to fields and strains: AlN with 8 Ca on cation sites and 8 X on cation sites, in a cell of 48 formula units, as a film at -3% strain", "what_changes": "the element X", "about": "These values are gathered from the members' own records, and the series may have further members that aren't given here. A pair of members is compared in the methods that have both. The methods disagree on it if two put it in opposite orders, each by more than any stated margin, and it's otherwise too close to tell if one is within that margin. Signs are counted likewise. A percentage is null where the mean size is within the margin. Agreement between methods doesn't show that they're right.", "quantities": [{"quantity": "the wurtzite phase's static permittivity along c", "methods_and_checks": ["DFT, for one domain at 0 K, from structures that the learned potential PET-MAD proposed. Each functional has its own relaxations. Against measurements, the static permittivity of stress-free cells in r²SCAN+rVV10 had errors of −35 to +15% (9 values) in AlN and its alloys."], "members": [{"member": "Ti", "r²SCAN+rVV10": 11.92, "r²SCAN": 12.06, "PBEsol": 12.73, "LDA": 12.43}, {"member": "Zr", "r²SCAN+rVV10": 11.97, "r²SCAN": 12.05, "PBEsol": 12.69, "LDA": 12.42}, {"member": "Hf", "r²SCAN+rVV10": 11.28, "r²SCAN": 11.38, "PBEsol": 11.96, "LDA": 11.68}, {"member": "Si", "r²SCAN+rVV10": 10.85, "r²SCAN": 11.64, "PBEsol": 11.34, "LDA": 10.87}], "agreement": {"margin": 0.05, "all methods": {"on_each_member's_sign": {"agree": 4, "disagree": 0}, "on_each_pair's_order": {"agree": 4, "disagree": 1, "too_close_to_tell": 1}}, "r²SCAN against r²SCAN+rVV10": {"on_each_member's_sign": {"agree": 4, "disagree": 0}, "on_each_pair's_order": {"agree": 4, "disagree": 1, "too_close_to_tell": 1}, "mean_difference": 0.278, "mean_absolute_difference_as_percent_of_the_mean_size": 2.4, "mean_absolute_difference_in_changes_between_members_as_percent_of_their_mean_size": 54.2}, "PBEsol against r²SCAN+rVV10": {"on_each_member's_sign": {"agree": 4, "disagree": 0}, "on_each_pair's_order": {"agree": 5, "disagree": 0, "too_close_to_tell": 1}, "mean_difference": 0.675, "mean_absolute_difference_as_percent_of_the_mean_size": 5.9, "mean_absolute_difference_in_changes_between_members_as_percent_of_their_mean_size": 25.0}, "LDA against r²SCAN+rVV10": {"on_each_member's_sign": {"agree": 4, "disagree": 0}, "on_each_pair's_order": {"agree": 5, "disagree": 0, "too_close_to_tell": 1}, "mean_difference": 0.345, "mean_absolute_difference_as_percent_of_the_mean_size": 3.0, "mean_absolute_difference_in_changes_between_members_as_percent_of_their_mean_size": 38.0}}}, {"quantity": "the wurtzite phase's e33, in C/m²", "methods_and_checks": ["DFT, for one domain at 0 K, from structures that the learned potential PET-MAD proposed. Each functional has its own relaxations. Against measurements, the constants e of stress-free cells in r²SCAN+rVV10 had errors of −13 to +24% (14 values) in AlN and its alloys."], "members": [{"member": "Ti", "r²SCAN+rVV10": 0.95, "r²SCAN": 0.86, "PBEsol": 1.02, "LDA": 1.12}, {"member": "Zr", "r²SCAN+rVV10": 1.1, "r²SCAN": 1.01, "PBEsol": 1.15, "LDA": 1.26}, {"member": "Hf", "r²SCAN+rVV10": 1.05, "r²SCAN": 0.97, "PBEsol": 1.1, "LDA": 1.19}, {"member": "Si", "r²SCAN+rVV10": 0.47, "r²SCAN": 0.13, "PBEsol": 0.63, "LDA": 0.78}], "agreement": {"margin": 0.015, "all methods": {"on_each_member's_sign": {"agree": 4, "disagree": 0}, "on_each_pair's_order": {"agree": 6, "disagree": 0}}, "r²SCAN against r²SCAN+rVV10": {"on_each_member's_sign": {"agree": 4, "disagree": 0}, "on_each_pair's_order": {"agree": 6, "disagree": 0}, "mean_difference": -0.15, "mean_absolute_difference_as_percent_of_the_mean_size": 16.8, "mean_absolute_difference_in_changes_between_members_as_percent_of_their_mean_size": 39.2}, "PBEsol against r²SCAN+rVV10": {"on_each_member's_sign": {"agree": 4, "disagree": 0}, "on_each_pair's_order": {"agree": 6, "disagree": 0}, "mean_difference": 0.0825, "mean_absolute_difference_as_percent_of_the_mean_size": 9.2, "mean_absolute_difference_in_changes_between_members_as_percent_of_their_mean_size": 17.6}, "LDA against r²SCAN+rVV10": {"on_each_member's_sign": {"agree": 4, "disagree": 0}, "on_each_pair's_order": {"agree": 6, "disagree": 0}, "mean_difference": 0.195, "mean_absolute_difference_as_percent_of_the_mean_size": 21.8, "mean_absolute_difference_in_changes_between_members_as_percent_of_their_mean_size": 26.1}}}, {"quantity": "the wurtzite phase's d33 with its plane clamped, in pm/V", "methods_and_checks": ["DFT, for one domain at 0 K, from structures that the learned potential PET-MAD proposed. Each functional has its own relaxations. Against measurements, the constants d of stress-free cells in r²SCAN+rVV10 had errors of −22 to +28% (9 values) in AlN and its alloys."], "members": [{"member": "Ti", "r²SCAN+rVV10": 3.11, "r²SCAN": 2.86, "PBEsol": 3.57, "LDA": 3.77}, {"member": "Zr", "r²SCAN+rVV10": 3.86, "r²SCAN": 3.58, "PBEsol": 4.32, "LDA": 4.54}, {"member": "Hf", "r²SCAN+rVV10": 3.65, "r²SCAN": 3.37, "PBEsol": 4.04, "LDA": 4.21}, {"member": "Si", "r²SCAN+rVV10": 1.36, "r²SCAN": 0.4, "PBEsol": 1.92, "LDA": 2.23}], "agreement": {"margin": 0.05, "all methods": {"on_each_member's_sign": {"agree": 4, "disagree": 0}, "on_each_pair's_order": {"agree": 6, "disagree": 0}}, "r²SCAN against r²SCAN+rVV10": {"on_each_member's_sign": {"agree": 4, "disagree": 0}, "on_each_pair's_order": {"agree": 6, "disagree": 0}, "mean_difference": -0.442, "mean_absolute_difference_as_percent_of_the_mean_size": 14.8, "mean_absolute_difference_in_changes_between_members_as_percent_of_their_mean_size": 26.5}, "PBEsol against r²SCAN+rVV10": {"on_each_member's_sign": {"agree": 4, "disagree": 0}, "on_each_pair's_order": {"agree": 6, "disagree": 0}, "mean_difference": 0.468, "mean_absolute_difference_as_percent_of_the_mean_size": 15.6, "mean_absolute_difference_in_changes_between_members_as_percent_of_their_mean_size": 6.3}, "LDA against r²SCAN+rVV10": {"on_each_member's_sign": {"agree": 4, "disagree": 0}, "on_each_pair's_order": {"agree": 6, "disagree": 0}, "mean_difference": 0.693, "mean_absolute_difference_as_percent_of_the_mean_size": 23.1, "mean_absolute_difference_in_changes_between_members_as_percent_of_their_mean_size": 11.8}}}, {"quantity": "the wurtzite phase's thickness coupling kt², in %", "methods_and_checks": ["DFT, for one domain at 0 K, from structures that the learned potential PET-MAD proposed. Each functional has its own relaxations. Against measurements, the coupling of stress-free cells in r²SCAN+rVV10 had errors of −4 to +94% (7 values) in AlN and its alloys."], "members": [{"member": "Ti", "r²SCAN+rVV10": 2.7, "r²SCAN": 2.3, "PBEsol": 3.1, "LDA": 3.7}, {"member": "Zr", "r²SCAN+rVV10": 3.8, "r²SCAN": 3.3, "PBEsol": 4.2, "LDA": 4.9}, {"member": "Hf", "r²SCAN+rVV10": 3.7, "r²SCAN": 3.1, "PBEsol": 4.0, "LDA": 4.6}, {"member": "Si", "r²SCAN+rVV10": 0.7, "r²SCAN": 0.1, "PBEsol": 1.2, "LDA": 1.8}], "agreement": {"margin": 0.15, "all methods": {"on_each_member's_sign": {"agree": 3, "disagree": 0, "too_close_to_tell": 1}, "on_each_pair's_order": {"agree": 5, "disagree": 0, "too_close_to_tell": 1}}, "r²SCAN against r²SCAN+rVV10": {"on_each_member's_sign": {"agree": 3, "disagree": 0, "too_close_to_tell": 1}, "on_each_pair's_order": {"agree": 5, "disagree": 0, "too_close_to_tell": 1}, "mean_difference": -0.525, "mean_absolute_difference_as_percent_of_the_mean_size": 19.3, "mean_absolute_difference_in_changes_between_members_as_percent_of_their_mean_size": 6.8}, "PBEsol against r²SCAN+rVV10": {"on_each_member's_sign": {"agree": 4, "disagree": 0}, "on_each_pair's_order": {"agree": 5, "disagree": 0, "too_close_to_tell": 1}, "mean_difference": 0.4, "mean_absolute_difference_as_percent_of_the_mean_size": 14.7, "mean_absolute_difference_in_changes_between_members_as_percent_of_their_mean_size": 5.8}, "LDA against r²SCAN+rVV10": {"on_each_member's_sign": {"agree": 4, "disagree": 0}, "on_each_pair's_order": {"agree": 5, "disagree": 0, "too_close_to_tell": 1}, "mean_difference": 1.02, "mean_absolute_difference_as_percent_of_the_mean_size": 37.6, "mean_absolute_difference_in_changes_between_members_as_percent_of_their_mean_size": 6.8}}}, {"quantity": "the wurtzite phase's C33, in GPa", "methods_and_checks": ["DFT, for one domain at 0 K, from structures that the learned potential PET-MAD proposed. Each functional has its own relaxations. Against measurements, the stiffness of stress-free cells in r²SCAN+rVV10 had errors of −16 to +14% (19 values) in AlN and its alloys."], "members": [{"member": "Ti", "r²SCAN+rVV10": 305.0, "r²SCAN": 303.0, "PBEsol": 284.0, "LDA": 297.0}, {"member": "Zr", "r²SCAN+rVV10": 284.0, "r²SCAN": 283.0, "PBEsol": 266.0, "LDA": 277.0}, {"member": "Hf", "r²SCAN+rVV10": 289.0, "r²SCAN": 288.0, "PBEsol": 271.0, "LDA": 283.0}, {"member": "Si", "r²SCAN+rVV10": 347.0, "r²SCAN": 332.0, "PBEsol": 330.0, "LDA": 350.0}], "agreement": {"margin": 1.5, "all methods": {"on_each_member's_sign": {"agree": 4, "disagree": 0}, "on_each_pair's_order": {"agree": 6, "disagree": 0}}, "r²SCAN against r²SCAN+rVV10": {"on_each_member's_sign": {"agree": 4, "disagree": 0}, "on_each_pair's_order": {"agree": 6, "disagree": 0}, "mean_difference": -4.75, "mean_absolute_difference_as_percent_of_the_mean_size": 1.6, "mean_absolute_difference_in_changes_between_members_as_percent_of_their_mean_size": 21.0}, "PBEsol against r²SCAN+rVV10": {"on_each_member's_sign": {"agree": 4, "disagree": 0}, "on_each_pair's_order": {"agree": 6, "disagree": 0}, "mean_difference": -18.5, "mean_absolute_difference_as_percent_of_the_mean_size": 6.0, "mean_absolute_difference_in_changes_between_members_as_percent_of_their_mean_size": 5.9}, "LDA against r²SCAN+rVV10": {"on_each_member's_sign": {"agree": 4, "disagree": 0}, "on_each_pair's_order": {"agree": 6, "disagree": 0}, "mean_difference": -4.5, "mean_absolute_difference_as_percent_of_the_mean_size": 2.0, "mean_absolute_difference_in_changes_between_members_as_percent_of_their_mean_size": 16.6}}}]}